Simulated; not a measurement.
{"material": "RuAl on α-Ga₂O₃(0001)", "family": "contacts to zinc oxide and gallium oxide", "design": {"semiconductor": "alpha-Ga2O3", "face": "(0001)", "contact": "RuAl"}, "name": "RuAl on α-Ga₂O₃(0001)", "semiconductor": "alpha-Ga2O3", "semiconductor_face": "(0001)", "contact": "RuAl", "contact_structure": "CsCl type", "contact_space_group": "Pm-3m", "spin": "none, so any magnetic order is left out", "terminating_element": null, "segregated_element": null, "method": "Periodic cells of alternating semiconductor and contact, each with two interfaces and its own orientation of the contact, which takes the strain. The learned potential PET-MAD chose each cell's endings and arrangement. Our DFT code then relaxed all but the semiconductor's middle in r²SCAN (PAW, 480 eV). A barrier joins r²SCAN's Fermi level to the bulk's HSE06 band edges through the electrostatic potential in that middle, with spin–orbit coupling in the valence edge. It and the interface energy are means of the cell's two interfaces. The interface energy is against the bulk semiconductor and the strained contact, whose strain energy is the learned potential's, at the chemical potentials given, which are in the middle of any range that is left free, and against the pure element for any added atoms. That with no reservoir has each cell at the potentials that favour it least, of those that the two crystals allow. A relaxation has settled once its forces are under 0.12 eV/Å and the next step promises under 0.03 eV, or once they are under 0.35 eV/Å and two steps have gained under 0.03 eV.", "check_against_measurements": {"summary": "This method failed its comparison with measurements on such contacts. Against published electron barriers of 28 contacts on ZnO and β-Ga₂O₃, it was 0.57 eV off (root mean square), and 0.28 eV too low on average. The difference between two contacts was 0.75 eV off, which is worse than the 0.25 eV of predicting none, as it makes barriers vary with the metal far more than measured ones do. Compounds and interface energies are unchecked. That comparison came before the search was made to favour stoichiometric faces, and a rerun of most of its cases was still worse than predicting none. The calculated gaps of ZnO and β-Ga₂O₃ are only 2.50 and 4.19 eV, against a measured 3.35 (as quoted in Allen's thesis, University of Canterbury, 2008) and 4.88 (as quoted by Mock et al., Physical Review B 96, 245205, 2017), so hole barriers are probably too low. So these values are this method's, and aren't known to be a real contact's.", "properties": {}}, "notes": ["every interface is clean and at 0 K; the search lets the outer 3 to 4 Å of each crystal mix, which for a reactive metal can take up most or all of the contact, as that may be only 11 Å thick", "the search is short and can miss the lowest arrangement, and the barriers have no image lowering or band bending", "the k-mesh is shifted to leave out the zone's centre, so states at a band's very edge aren't sampled; a negative barrier means that the Fermi level lies in the band, and its size is rough", "VASP supplied the band edges' small steps from the k-mesh to the true extrema, and the spin–orbit shift", "in choosing the cells, any more or less O than a stoichiometric face has was priced at whichever end of the semiconductor's range of chemical potentials favours it least"], "caution": "Some of these results are doubtful; see the notes after them.", "electron_barrier_eV": 0.43, "hole_barrier_eV": 4.2, "hse06_band_gap_eV": 4.62, "interface_energy_J_per_m2": 0.25, "interface_energy_with_no_reservoir_J_per_m2": 1.19, "values_are": "means over the cells", "cells_without_a_result": 0, "barrier_standard_error_eV": 0.74, "barrier_standard_error_is": "from the difference between a cell's two interfaces", "chemical_potentials_against_the_elements_eV": {"Ga": -2.59, "O": -1.72, "Ru": -0.71, "Al": -0.71}, "cells": [{"contact_face": "(111)", "contact_strains_percent": [2.4, 2.4], "area_angstrom2": 64.5, "formula": "Al35Ga59O90Ru28", "electron_barrier_eV": 0.43, "hole_barrier_eV": 4.2, "interface_energy_J_per_m2": 0.25, "rough_electron_barriers_at_the_semiconductors_upper_and_lower_faces_from_the_field_in_its_middle_eV": [1.17, -0.31], "k_mesh": [4, 4, 1], "largest_force_eV_per_angstrom": 0.044, "relaxation_settled": true, "thickest_mixed_layer_angstrom": 2.0, "contact_atoms": 63, "contact_atoms_over_3.6_angstrom_from_the_semiconductors": 31, "structure_from_the_learned_potential": {"lattice_angstrom": [[0.0, 8.633, 0.0], [-7.476, -4.317, 0.0], [-1.951, -1.971, 37.17]], "species": ["Ru", "Ru", "Ru", "Ru", "Al", "Al", "Al", "Al", "Ru", "Ru", "Ru", "Ru", "Ga", "Ga", "Al", "Al", "Al", "Al", "Al", "Al", "O", "O", "O", "O", "O", "O", "O", "O", "O", "Ga", "Ga", "Ga", "Ga", "Ga", "Ga", "O", "O", "O", "O", "O", "O", "O", "O", "O", "Ga", "Ga", "Ga", "Ga", "Ga", "Ga", "O", "O", "O", "O", "O", "O", "O", "O", "O", "Ga", "Ga", "Ga", "Ga", "Ga", "Ga", "O", "O", "O", "O", "O", "O", "O", "O", "O", "Ga", "Ga", "Ga", "Ga", "Ga", "Ga", "O", "O", "O", "O", "O", "O", "O", "O", "O", "Ga", "Ga", "Ga", "Ga", "Ga", "Ga", "O", "O", "O", "O", "O", "O", "O", "O", "O", "Ga", "Ga", "Ga", "Ga", "Ga", "Ga", "O", "O", "O", "O", "O", "O", "O", "O", "O", "Ga", "Ga", "Ga", "Ga", "Ga", "Ga", "O", "O", "O", "O", "O", "O", "O", "O", "O", "Ga", "Ga", "Ga", "Ga", "Ga", "Ga", "O", "O", "O", "O", "O", "O", "O", "O", "O", "Ga", "Ga", "Ga", "Ga", "Ga", "Ga", "O", "O", "O", "O", "O", "O", "O", "O", "Al", "O", "Al", "Al", "Al", "Al", "Ga", "Ga", "Ga", "Ru", "Ru", "Ru", "Ru", "Al", "Al", "Al", "Al", "Ru", "Ru", "Ru", "Ru", "Al", "Al", "Al", "Al", "Ru", "Ru", "Ru", "Ru", "Al", "Al", "Al", "Al", "Ru", "Ru", "Ru", "Ru", "Al", "Al", "Al", "Al", "Ru", "Ru", "Ru", "Ru", "Al", "Al", "Al", "Al"], "cartesian_positions_angstrom": [[-6.574, -3.235, -14.139], [-2.814, -1.058, -14.073], [-2.817, 3.259, -14.049], [-6.578, 1.066, -13.828], [-1.639, 5.407, -13.216], [-5.278, -1.024, -13.185], [-1.579, 1.103, -13.185], [-5.278, 3.231, -13.155], [-4.149, 5.465, -12.354], [-0.31, 3.292, -12.359], [-0.317, 7.433, -12.329], [-3.929, 1.179, -12.241], [-6.689, -3.298, -11.771], [-2.793, -1.159, -11.618], [-2.765, 3.473, -11.592], [-0.149, 5.888, -10.27], [-2.5, 1.188, -10.169], [-5.004, 2.827, -10.174], [-4.751, 5.828, -10.037], [-0.006, 2.898, -9.9], [-3.203, 3.001, -9.63], [-5.87, 1.41, -9.486], [-5.737, 4.311, -9.378], [-0.887, 1.406, -9.294], [-5.775, -1.484, -9.236], [-0.795, 4.427, -9.263], [-0.61, 6.99, -8.904], [-3.279, 0.382, -8.808], [-3.575, 5.729, -8.74], [-7.377, 4.32, -8.332], [-5.067, 0.06, -8.313], [-2.475, 4.292, -8.258], [-0.077, 5.883, -7.441], [-2.559, 1.291, -7.307], [-4.829, 5.762, -7.292], [-1.729, 2.933, -6.962], [-6.554, 0.041, -6.94], [-6.666, -2.978, -6.928], [-6.659, 3.064, -6.745], [-4.32, 1.345, -6.708], [-1.442, -0.057, -6.744], [-3.97, 4.215, -6.704], [-1.771, 5.577, -6.723], [-4.225, -1.221, -6.715], [0.005, 2.885, -5.978], [-2.481, -1.449, -5.884], [-5.0, 2.876, -5.845], [-4.974, 0.01, -5.318], [-7.477, -4.328, -5.337], [-2.5, 4.316, -5.301], [-3.23, -0.115, -4.518], [-0.764, 1.577, -4.586], [-3.45, 2.867, -4.502], [-5.747, 4.212, -4.514], [-3.268, 5.886, -4.521], [-5.97, -1.446, -4.574], [-0.744, 4.177, -4.57], [-5.76, 1.554, -4.502], [-0.972, 7.176, -4.518], [-2.492, 1.439, -3.657], [-4.984, -2.878, -3.657], [0.0, 5.755, -3.657], [0.0, 2.878, -3.064], [-2.492, -1.439, -3.064], [-4.984, 2.878, -3.064], [-6.72, 0.128, -2.24], [-1.736, 2.75, -2.24], [-6.498, -2.878, -2.24], [-1.736, 0.128, -2.24], [-4.228, -1.567, -2.24], [-1.513, 5.755, -2.24], [-4.228, 4.445, -2.24], [-6.72, 2.75, -2.24], [-4.005, 1.439, -2.24], [-4.984, 0.0, -1.417], [-7.476, -4.316, -1.417], [-2.492, 4.316, -1.417], [-2.492, 1.439, -0.823], [-4.984, 5.755, -0.823], [-7.476, 1.439, -0.823], [-0.757, 1.311, 0.0], [-5.741, -1.311, 0.0], [-0.979, 4.316, 0.0], [-3.249, 5.627, 0.0], [-0.757, 7.322, 0.0], [-3.471, 0.0, 0.0], [-5.741, 1.311, 0.0], [-3.249, 3.006, 0.0], [-5.963, 4.316, 0.0], [0.0, 2.878, 0.823], [-2.492, -1.439, 0.823], [-4.984, 2.878, 0.823], [-4.984, 0.0, 1.417], [-7.476, -4.316, 1.417], [-2.492, 4.316, 1.417], [-4.228, 1.567, 2.24], [-6.72, -0.128, 2.24], [-4.005, -1.439, 2.24], [-6.72, -2.75, 2.24], [-1.736, -0.128, 2.24], [-6.498, 2.878, 2.24], [-1.736, 5.884, 2.24], [-4.228, 4.188, 2.24], [-1.513, 2.878, 2.24], [-2.492, 1.439, 3.064], [-4.984, -2.878, 3.064], [0.0, 5.755, 3.064], [0.0, 2.878, 3.657], [-2.492, -1.439, 3.657], [-4.984, 2.878, 3.657], [-5.737, -1.569, 4.494], [-3.258, 0.126, 4.506], [-5.96, 1.445, 4.493], [-0.762, 7.068, 4.504], [-5.725, 4.44, 4.492], [-0.981, 1.442, 4.497], [-3.255, 2.747, 4.511], [-0.766, 4.438, 4.508], [-3.467, 5.757, 4.514], [-4.998, -0.0, 5.296], [-7.459, -4.307, 5.294], [-2.502, 4.308, 5.326], [-2.495, 1.436, 5.879], [-4.968, -2.879, 5.896], [-0.016, 5.752, 5.887], [-6.495, 0.015, 6.704], [-6.699, -3.021, 6.709], [-1.528, 0.005, 6.742], [-6.729, 2.985, 6.731], [-1.753, 5.611, 6.766], [-4.202, -1.314, 6.783], [-1.761, 2.985, 6.782], [-4.003, 4.317, 6.798], [-4.199, 1.323, 6.795], [-7.468, -1.438, 7.506], [-2.466, 7.198, 7.55], [-5.011, 2.865, 7.594], [-4.989, 0.046, 8.137], [-0.018, 8.519, 8.124], [-2.489, 4.351, 8.186], [-5.987, -1.387, 8.867], [-0.671, 1.505, 8.893], [-5.76, 4.105, 8.954], [-1.042, 7.144, 8.976], [-5.73, 1.544, 9.032], [-0.802, 4.154, 9.028], [-3.259, -0.108, 9.112], [-3.349, 5.838, 9.133], [-3.529, 2.937, 9.125], [-2.411, 1.501, 9.506], [-5.167, -2.887, 9.498], [-7.484, 1.368, 9.982], [-0.031, 2.789, 10.411], [-2.562, 7.113, 10.441], [-4.936, 2.783, 10.549], [-6.289, -2.89, 11.05], [-1.742, 2.392, 11.074], [-6.706, -0.029, 11.153], [-6.622, 2.732, 11.2], [-1.418, 5.935, 11.363], [-4.166, -1.53, 11.538], [-4.137, 1.308, 11.541], [-1.714, -0.199, 11.636], [-5.194, -0.08, 12.015], [-4.339, 4.134, 12.241], [-2.437, 1.296, 12.256], [-0.521, 7.254, 12.262], [-5.113, -2.864, 12.392], [-3.524, 3.483, 13.733], [-7.399, -2.997, 13.902], [-7.176, 1.016, 13.897], [-3.39, -0.832, 13.974], [-5.863, -1.024, 14.444], [-6.244, 3.389, 14.455], [-2.186, 5.653, 14.59], [-2.308, 1.375, 14.663], [-4.798, 1.274, 15.437], [-0.998, 3.445, 15.484], [-4.754, 5.547, 15.494], [-1.043, 7.783, 15.514], [-3.558, 3.452, 16.219], [-7.244, 1.256, 16.338], [-7.262, -3.031, 16.349], [-3.519, -0.869, 16.388], [-2.281, 1.293, 17.238], [-6.017, -0.888, 17.16], [-2.283, 5.577, 17.145], [-6.017, 3.433, 17.104], [-4.773, 5.593, 18.02], [-1.031, 7.741, 18.028], [-4.778, 1.283, 18.009], [-1.034, 3.442, 18.037], [-3.532, -0.877, 18.904], [-7.265, -3.037, 18.89], [-3.53, 3.436, 18.832], [-7.26, 1.272, 18.891], [-6.014, 3.434, 19.696], [-2.279, 5.58, 19.716], [-6.027, -0.88, 19.74], [-2.28, 1.29, 19.736], [-4.775, 5.591, 20.556], [-1.032, 7.75, 20.532], [-4.78, 1.279, 20.564], [-1.03, 3.438, 20.653], [-7.271, 1.27, 21.449], [-3.518, 3.436, 21.408], [-7.264, -3.028, 21.435], [-3.535, -0.884, 21.43], [-6.01, 3.435, 22.217], [-2.28, 5.577, 22.262], [-6.039, -0.873, 22.305], [-2.287, 1.288, 22.237]]}, "structure_relaxed_in_r2scan": {"lattice_angstrom": [[0.0, 8.633, 0.0], [-7.476, -4.317, 0.0], [-2.019, -1.846, 37.174]], "species": ["Ru", "Ru", "Ru", "Ru", "Al", "Al", "Al", "Al", "Ru", "Ru", "Ru", "Ru", "Ga", "Ga", "Al", "Al", "Al", "Al", "Al", "Al", "O", "O", "O", "O", "O", "O", "O", "O", "O", "Ga", "Ga", "Ga", "Ga", "Ga", "Ga", "O", "O", "O", "O", "O", "O", "O", "O", "O", "Ga", "Ga", "Ga", "Ga", "Ga", "Ga", "O", "O", "O", "O", "O", "O", "O", "O", "O", "Ga", "Ga", "Ga", "Ga", "Ga", "Ga", "O", "O", "O", "O", "O", "O", "O", "O", "O", "Ga", "Ga", "Ga", "Ga", "Ga", "Ga", "O", "O", "O", "O", "O", "O", "O", "O", "O", "Ga", "Ga", "Ga", "Ga", "Ga", "Ga", "O", "O", "O", "O", "O", "O", "O", "O", "O", "Ga", "Ga", "Ga", "Ga", "Ga", "Ga", "O", "O", "O", "O", "O", "O", "O", "O", "O", "Ga", "Ga", "Ga", "Ga", "Ga", "Ga", "O", "O", "O", "O", "O", "O", "O", "O", "O", "Ga", "Ga", "Ga", "Ga", "Ga", "Ga", "O", "O", "O", "O", "O", "O", "O", "O", "O", "Ga", "Ga", "Ga", "Ga", "Ga", "Ga", "O", "O", "O", "O", "O", "O", "O", "O", "Al", "O", "Al", "Al", "Al", "Al", "Ga", "Ga", "Ga", "Ru", "Ru", "Ru", "Ru", "Al", "Al", "Al", "Al", "Ru", "Ru", "Ru", "Ru", "Al", "Al", "Al", "Al", "Ru", "Ru", "Ru", "Ru", "Al", "Al", "Al", "Al", "Ru", "Ru", "Ru", "Ru", "Al", "Al", "Al", "Al", "Ru", "Ru", "Ru", "Ru", "Al", "Al", "Al", "Al"], "cartesian_positions_angstrom": [[-6.53, -3.352, -14.145], [-2.757, -1.16, -14.08], [-2.765, 3.152, -14.063], [-6.537, 0.982, -13.798], [-1.634, 5.299, -13.183], [-5.22, -1.13, -13.239], [-1.538, 0.999, -13.176], [-5.184, 3.154, -13.149], [-4.142, 5.37, -12.322], [-0.262, 3.188, -12.338], [-0.205, 7.283, -12.381], [-3.909, 1.065, -12.254], [-6.706, -3.419, -11.742], [-2.681, -1.254, -11.617], [-2.725, 3.364, -11.606], [-0.138, 5.971, -10.222], [-2.527, 1.169, -10.15], [-5.013, 2.93, -10.153], [-4.723, 5.873, -10.04], [-0.052, 2.915, -9.873], [-3.208, 2.986, -9.522], [-5.869, 1.497, -9.389], [-5.703, 4.386, -9.199], [-0.952, 1.444, -9.136], [-5.789, -1.47, -9.187], [-0.75, 4.48, -9.132], [-0.632, 7.029, -8.835], [-3.285, 0.346, -8.78], [-3.556, 5.775, -8.72], [-7.394, 4.339, -8.293], [-5.074, 0.094, -8.319], [-2.488, 4.316, -8.264], [-0.08, 5.86, -7.451], [-2.528, 1.324, -7.353], [-4.869, 5.756, -7.346], [-1.743, 2.969, -6.867], [-6.529, 0.048, -6.869], [-6.686, -2.975, -6.848], [-6.681, 3.043, -6.684], [-4.285, 1.354, -6.678], [-1.468, -0.032, -6.682], [-3.99, 4.242, -6.675], [-1.766, 5.592, -6.684], [-4.244, -1.256, -6.664], [0.006, 2.894, -5.955], [-2.498, -1.447, -5.888], [-5.001, 2.878, -5.845], [-4.974, 0.011, -5.33], [-7.483, -4.329, -5.324], [-2.502, 4.315, -5.315], [-3.242, -0.119, -4.478], [-0.755, 1.577, -4.531], [-3.455, 2.878, -4.468], [-5.753, 4.206, -4.476], [-3.258, 5.881, -4.479], [-5.977, -1.434, -4.527], [-0.749, 4.18, -4.533], [-5.75, 1.552, -4.468], [-0.98, 7.183, -4.477], [-2.492, 1.439, -3.657], [-4.984, -2.878, -3.657], [0.0, 5.755, -3.657], [0.0, 2.878, -3.064], [-2.492, -1.439, -3.064], [-4.984, 2.878, -3.064], [-6.72, 0.128, -2.24], [-1.736, 2.75, -2.24], [-6.498, -2.878, -2.24], [-1.736, 0.128, -2.24], [-4.228, -1.567, -2.24], [-1.513, 5.755, -2.24], [-4.228, 4.445, -2.24], [-6.72, 2.75, -2.24], [-4.005, 1.439, -2.24], [-4.984, 0.0, -1.417], [-7.476, -4.316, -1.417], [-2.492, 4.316, -1.417], [-2.492, 1.439, -0.823], [-4.984, 5.755, -0.823], [-7.476, 1.439, -0.823], [-0.757, 1.311, 0.0], [-5.741, -1.311, 0.0], [-0.979, 4.316, 0.0], [-3.249, 5.627, 0.0], [-0.757, 7.322, 0.0], [-3.471, 0.0, 0.0], [-5.741, 1.311, 0.0], [-3.249, 3.006, 0.0], [-5.963, 4.316, 0.0], [0.0, 2.878, 0.823], [-2.492, -1.439, 0.823], [-4.984, 2.878, 0.823], [-4.984, 0.0, 1.417], [-7.476, -4.316, 1.417], [-2.492, 4.316, 1.417], [-4.228, 1.567, 2.24], [-6.72, -0.128, 2.24], [-4.005, -1.439, 2.24], [-6.72, -2.75, 2.24], [-1.736, -0.128, 2.24], [-6.498, 2.878, 2.24], [-1.736, 5.884, 2.24], [-4.228, 4.188, 2.24], [-1.513, 2.878, 2.24], [-2.492, 1.439, 3.064], [-4.984, -2.878, 3.064], [0.0, 5.755, 3.064], [0.0, 2.878, 3.657], [-2.492, -1.439, 3.657], [-4.984, 2.878, 3.657], [-5.731, -1.568, 4.461], [-3.257, 0.128, 4.474], [-5.96, 1.44, 4.464], [-0.757, 7.068, 4.476], [-5.728, 4.442, 4.468], [-0.983, 1.438, 4.468], [-3.249, 2.748, 4.479], [-0.768, 4.441, 4.477], [-3.468, 5.75, 4.485], [-4.995, -0.002, 5.294], [-7.461, -4.307, 5.306], [-2.499, 4.307, 5.328], [-2.494, 1.432, 5.882], [-4.966, -2.886, 5.905], [-0.009, 5.757, 5.894], [-6.498, 0.002, 6.657], [-6.71, -3.007, 6.664], [-1.519, -0.003, 6.704], [-6.725, 2.999, 6.702], [-1.746, 5.613, 6.728], [-4.19, -1.312, 6.729], [-1.756, 2.987, 6.746], [-3.995, 4.299, 6.759], [-4.203, 1.325, 6.746], [-7.467, -1.435, 7.509], [-2.457, 7.196, 7.548], [-5.018, 2.862, 7.626], [-4.978, 0.032, 8.113], [0.004, 8.543, 8.14], [-2.485, 4.331, 8.175], [-5.971, -1.408, 8.807], [-0.706, 1.515, 8.869], [-5.728, 4.181, 8.896], [-1.011, 7.141, 8.935], [-5.725, 1.535, 8.933], [-0.789, 4.153, 8.983], [-3.239, -0.131, 9.033], [-3.306, 5.835, 9.059], [-3.522, 2.93, 9.127], [-2.433, 1.464, 9.562], [-5.121, -2.836, 9.562], [-7.417, 1.371, 9.938], [-0.049, 2.784, 10.41], [-2.516, 7.075, 10.418], [-4.831, 2.851, 10.666], [-6.336, -2.914, 11.038], [-1.748, 2.401, 11.081], [-6.654, -0.034, 11.053], [-6.576, 2.746, 11.087], [-1.343, 5.95, 11.345], [-4.219, -1.63, 11.317], [-4.078, 1.248, 11.441], [-1.686, -0.19, 11.528], [-5.164, -0.137, 11.96], [-4.359, 4.113, 12.211], [-2.398, 1.272, 12.284], [-0.43, 7.314, 12.203], [-5.157, -2.856, 12.398], [-3.496, 3.522, 13.74], [-7.447, -2.999, 13.903], [-7.123, 0.987, 13.901], [-3.362, -0.749, 14.008], [-5.801, -1.08, 14.363], [-6.293, 3.359, 14.423], [-2.253, 5.656, 14.608], [-2.355, 1.43, 14.676], [-4.844, 1.279, 15.47], [-0.993, 3.472, 15.488], [-4.774, 5.537, 15.533], [-1.075, 7.818, 15.527], [-3.587, 3.447, 16.237], [-7.294, 1.282, 16.346], [-7.285, -3.013, 16.347], [-3.548, -0.843, 16.413], [-2.296, 1.304, 17.244], [-6.043, -0.87, 17.132], [-2.333, 5.591, 17.14], [-6.051, 3.45, 17.12], [-4.81, 5.62, 18.042], [-1.051, 7.741, 18.022], [-4.811, 1.297, 18.008], [-1.054, 3.478, 18.046], [-3.546, -0.852, 18.92], [-7.317, -3.029, 18.888], [-3.568, 3.454, 18.843], [-7.265, 1.292, 18.907], [-6.043, 3.467, 19.71], [-2.294, 5.597, 19.703], [-6.05, -0.876, 19.725], [-2.318, 1.314, 19.741], [-4.787, 5.603, 20.569], [-1.063, 7.767, 20.532], [-4.823, 1.304, 20.554], [-1.046, 3.444, 20.665], [-7.297, 1.282, 21.466], [-3.537, 3.435, 21.432], [-7.277, -3.035, 21.426], [-3.568, -0.849, 21.446], [-6.028, 3.458, 22.247], [-2.323, 5.613, 22.219], [-6.058, -0.865, 22.297], [-2.283, 1.302, 22.246]]}}], "notes_on_the_results": {"notes": ["at electron barriers under 0.27 eV the Fermi level is inside r²SCAN's own conduction band, whose electrons may hold the barrier up", "in its cell the two crystals have mixed, so the interface isn't abrupt: the barrier there is that of the mixed layer found, and not of the contact's own crystal and face, and the interface energy includes the heat of that reaction, as far as this thin cell and short search let it go", "the search could add or remove atoms at the chemical potentials given, as if from a reservoir, and the interface energy includes what that gained; had the two crystals been their only source, with pure elements left over, the same cells would give 1.19 J/m², or less if those elements reacted in turn"]}, "run_times": ["structure search with the learned potential PET-MAD (212 atoms): 786 s on 16 vCPUs (AMD EPYC).", "r²SCAN relaxation in our DFT code (212 atoms): 995 s on 16 vCPUs (Intel Xeon).", "r²SCAN single point in our DFT code (212 atoms): 1,757 s on 16 vCPUs (Intel Xeon)."]}